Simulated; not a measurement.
{"formula": "Sr6AgSi2", "space_group": "Immm", "property": "Bader charges", "method": {"name": "r²SCAN, with Bader's analysis of the density", "program": "our DFT code", "known_error": "In our tests on over 100 crystals, our DFT code's and VASP's mean charges of an element differed by 0.01 e in the median, and by about 0.3 e at most, in perchlorates, where our DFT code's match a calculation with all the electrons."}, "notes": ["Sites are numbered by element in the order of the structure's list, and are given only where an element's atoms differ by 0.05 e or more.", "A Bader charge is not an oxidation state: in a salt it's usually smaller, and in an alloy it also counts how the atoms share the space.", "Our own script averages the atoms' charges, and gives any maximum of the density on a bond between two like atoms of a non-metal or metalloid to those atoms.", "The remaining notes are on the crystal's structure and ground state.", "r²SCAN can give a metal moments that are too large, or that the real one lacks, and can choose the wrong order."], "caution": "Some of these results are doubtful; see the notes after them.", "structure": {"cell": {"a": 10.568, "b": 10.798, "c": 11.406}, "sites": [["Sr", "8l", 0, 0.3116, 0.3224], ["Sr", "8m", 0.1978, 0, 0.2328], ["Sr", "8n", 0.1801, 0.2833, 0], ["Ag", "2a", 0, 0, 0], ["Ag", "2c", 0.5, 0.5, 0], ["Si", "4e", 0.3745, 0, 0], ["Si", "4j", 0.5, 0, 0.3928]], "relaxed_in": "r²SCAN", "starting_structure": "a calculated one from the Alexandria database"}, "values": {"mean_charges_e": null}, "ground_state": {"method": "r²SCAN", "program": "our DFT code", "energy_above_hull_meV_per_atom": 89, "magnetic_order": "ferromagnetic"}, "notes_on_the_results": {"notes": ["A run for this analysis departs from the ground state's: a moment differs by 0.27 μB. So one of the two isn't converged, or they are in different states. For that reason its figures, which follow, don't count as the crystal's values.", "Bader charges, in e, as each element's mean: Sr +0.96, Ag −1.92 and Si −1.92.", "Where an element's atoms differ, their charges by site are: Sr1 +1.14, Sr2 +0.58 and Sr3 +1.17.", "The atoms' regions have mean volumes, in Å³, of: Sr 30.0, Ag 60.0 and Si 42.5."]}, "run_times": {"this_property": ["Our DFT code, r²SCAN single point with Bader charges, 2 runs (18 atoms, 192 k-points, spin-polarised): 1.9 to 5.3 min each on 16 vCPUs."]}}